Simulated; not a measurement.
{"material": "amorphous SiO₂/largely crystalline HfO₂ with an oxide layer of 50% B and 50% In", "family": "dipole layers between amorphous silica and largely crystalline hafnia", "design": {"dopant": "B", "codopant": "In", "share": 50}, "added_cations_1e14_per_cm2": {"B": 3.63, "In": 3.63}, "method": "Learned potentials made this structure. NEP89 quenched the two films, and PET-MAD relaxed them, and then, with every mass set to 25 u, melted the middle of the stack at 5000 K, held it at 3200 K for 4.5 ps, cooled it to 1400 K in 9 ps and then to 100 K, and relaxed it. r²SCAN at 500 eV (PAW, Γ point, dipole correction) then relaxed it for up to 12 steps, towards 0.12 eV/Å. Atoms tagged 0 stayed where the potentials put them, and those tagged 2 moved as one body. The undoped stacks' and crystalline oxides' values were calculated beforehand in the DFT code, with the same PAW files. A threshold shift is the vacuum step of a blank, which is the same stack with a layer of HfO₂, less this stack's.", "check_against_measurements": "This method missed its check: for six elements, differences between mean shifts were 0.32 V off, where 0.25 was allowed and predicting no change gives 0.44. That supports a large change's direction, and not its size. The other quantities are unchecked. No measured shift was compared for B. No measured shift was compared for In.", "limits": "There is no silicon channel, gate metal or fixed charge, and the layer was put at the interface by hand. The potentials have no explicit long-range electrostatics. PET-MAD's energies favour large dipoles more than r²SCAN's do, so it probably exaggerates differences between layers. The slab's free faces can set its gap. The melt's height is fixed by an assumed volume for each oxide, which the added thickness mostly repeats.", "note": "This is one small glass. Its step scatters from glass to glass by 0.6 to 1.2 V, depending on the layer, so only the mean of many is a prediction. A state's shares are as the DFT code divides it among the atoms, and another division would give other shares.", "zero_of_the_shifts": "The blank only adds HfO₂ to HfO₂, which should shift nothing, yet its vacuum step lies 0.26 ± 0.05 V from that of the stack with no layer, for an unknown cause. So the zero of these shifts is unsure by about that much, and those from the blank were mostly more negative than the measured ones. This layer's mean shift is negative from the blank and positive from the stack with no layer, so the calculation doesn't show which way it moves a threshold.", "threshold_shift_of_all_cells_V": {"mean": -0.071, "standard_error": 0.074, "cells": 126, "mean_from_the_stack_with_no_layer": 0.189}, "r2SCAN": {"vacuum_step_hafnia_less_silica_eV": -2.224, "slab_gap_eV": 4.04, "highest_filled_state_shares": {"O": 0.93, "Si": 0.01, "Hf": 0.01, "In": 0.03, "B": 0.01}, "lowest_empty_state_shares": {"O": 0.54, "Si": 0.03, "Hf": 0.15, "In": 0.28, "B": 0.01}, "threshold_shift_V": 0.858, "largest_force_left_eV_per_angstrom": 0.591, "dopants": {"B": {"effective_coordination_number": 2.69, "oxygen_bond_angstrom": 1.343, "share_of_its_oxygens_on_Si": 0.3, "share_of_its_oxygens_on_Hf": 0.4}, "In": {"effective_coordination_number": 5.12, "oxygen_bond_angstrom": 2.137, "share_of_its_oxygens_on_Si": 0.47, "share_of_its_oxygens_on_Hf": 0.47}}, "Si_O_Si_bridges": 39, "oxygens_on_one_Si": 18, "O_O_bonds": 0}, "structure_from_the_learned_potentials": {"cell_angstrom": [10.5, 10.5, 29.0], "elements": "O O O O O Si Si O Si Si Si Si O O O O O O Si O O O Si O Si Si O Si Si O O O O O O Si O O O O Si O O O O Si Si Si O O O Si Si Si O O O O O O O Si O O O Si O O Si Si O O Hf O O O Hf Hf O O O O Hf O O Hf O O Hf O Hf O O O Hf O O O O O Hf Hf O O O O O O O Hf O O O O O O O Hf Hf Hf Hf O O O O O Hf O O Hf Hf O O Hf Hf O O Hf Hf O Hf Hf O O In In O O In O O O In O O O O O B B B O O B", "tags": "00011101110100101100001110110011101000110001010010101100001001111000111112211211212111211122221112222112222221121112112221112222221211211211122111111111111111111111", "positions_angstrom": [[0.65, 7.372, 8.767], [7.923, 1.244, 8.995], [8.606, 9.774, 5.982], [9.403, 2.664, 15.571], [3.418, 9.464, 10.129], [7.314, 7.307, 10.075], [7.054, 9.508, 6.425], [4.755, 5.159, 10.656], [8.09, 2.862, 9.362], [3.674, 3.955, 17.408], [3.577, 5.791, 7.357], [8.097, 8.74, 15.995], [9.646, 9.429, 8.29], [1.666, 3.479, 5.43], [8.804, 7.988, 10.272], [0.365, 2.667, 7.528], [0.346, 2.571, 12.445], [4.649, 9.388, 12.449], [6.63, 6.561, 7.16], [2.725, 1.775, 7.052], [2.504, 6.864, 6.758], [7.392, 6.573, 8.605], [6.805, 0.648, 16.209], [2.009, 0.635, 11.643], [6.238, 4.72, 11.101], [6.426, 0.661, 8.733], [5.635, 0.315, 10.135], [9.8, 3.593, 11.729], [10.016, 9.482, 6.722], [9.395, 3.806, 5.658], [9.43, 3.095, 10.237], [7.208, 6.026, 11.063], [8.48, 3.525, 12.632], [0.58, 0.2, 6.539], [2.641, 3.563, 10.493], [1.262, 1.297, 7.542], [8.175, 3.65, 7.971], [7.003, 2.709, 5.731], [6.008, 8.266, 10.369], [2.346, 6.07, 11.391], [0.353, 3.848, 6.382], [1.536, 0.612, 8.97], [5.041, 6.431, 7.449], [0.744, 7.018, 13.419], [3.737, 4.37, 6.612], [0.156, 7.908, 14.645], [5.783, 1.675, 6.041], [3.136, 2.977, 6.046], [6.813, 3.493, 10.177], [4.432, 2.27, 5.313], [8.161, 10.386, 15.779], [7.929, 3.869, 6.384], [3.151, 5.069, 10.34], [1.977, 10.232, 10.279], [6.676, 9.743, 7.998], [6.801, 7.912, 6.255], [5.627, 1.62, 7.675], [6.175, 0.134, 5.599], [6.037, 0.4, 17.659], [0.434, 5.36, 6.998], [0.163, 8.031, 6.305], [10.165, 8.467, 9.491], [0.674, 9.237, 10.526], [8.928, 0.173, 12.501], [1.609, 1.616, 14.744], [0.928, 6.899, 7.211], [2.892, 5.455, 8.789], [7.207, 5.324, 6.273], [4.936, 9.464, 10.839], [1.232, 5.717, 12.54], [1.858, 4.528, 13.465], [10.426, 5.085, 11.769], [10.053, 2.476, 18.366], [1.63, 0.058, 21.674], [10.374, 8.163, 23.684], [10.407, 3.971, 19.812], [5.037, 9.213, 14.475], [3.377, 1.474, 22.157], [1.978, 9.081, 18.016], [10.39, 9.227, 19.554], [6.878, 0.104, 23.628], [6.515, 8.475, 15.806], [10.375, 6.723, 22.16], [10.461, 1.292, 20.047], [7.36, 3.745, 14.671], [8.781, 5.293, 19.556], [5.125, 7.837, 21.87], [3.459, 0.563, 19.796], [1.555, 0.057, 19.432], [0.866, 7.981, 16.126], [5.126, 9.31, 23.259], [8.637, 5.309, 21.674], [3.376, 0.105, 23.63], [8.623, 7.835, 21.872], [3.823, 1.875, 15.27], [0.578, 9.498, 14.277], [7.225, 2.234, 16.368], [6.872, 8.163, 23.687], [5.126, 2.589, 21.867], [6.878, 5.354, 23.629], [5.126, 4.06, 23.257], [1.601, 5.137, 19.568], [6.995, 9.312, 13.34], [10.379, 5.354, 23.634], [3.376, 5.355, 23.632], [3.377, 8.165, 23.684], [8.637, 0.057, 21.674], [1.628, 5.307, 21.675], [10.378, 0.103, 23.632], [0.117, 7.783, 18.122], [8.226, 3.677, 18.503], [8.626, 2.586, 21.872], [3.305, 6.301, 20.116], [8.546, 1.147, 18.265], [3.903, 7.841, 15.463], [1.626, 7.836, 21.873], [10.341, 5.469, 15.484], [3.327, 7.522, 17.285], [3.375, 6.725, 22.159], [6.874, 6.724, 22.16], [1.626, 9.31, 23.259], [4.27, 5.537, 17.565], [6.685, 1.256, 20.042], [8.815, 8.63, 17.492], [5.131, 0.062, 21.674], [10.378, 2.913, 23.681], [8.627, 9.309, 23.259], [6.874, 2.914, 23.683], [1.629, 2.586, 21.87], [1.629, 4.059, 23.259], [8.588, 10.187, 19.593], [3.378, 2.914, 23.683], [4.795, 2.771, 17.156], [5.154, 5.75, 19.522], [6.875, 1.476, 22.158], [6.99, 9.123, 19.836], [5.64, 3.916, 19.353], [8.63, 4.059, 23.258], [5.292, 10.025, 19.448], [7.023, 6.337, 19.954], [6.592, 2.462, 18.423], [10.378, 1.473, 22.157], [5.127, 5.31, 21.673], [2.784, 3.765, 18.759], [0.404, 0.569, 13.0], [0.824, 3.604, 15.093], [2.844, 3.643, 16.039], [9.04, 7.968, 14.896], [2.542, 2.708, 12.275], [4.616, 8.274, 18.605], [4.093, 2.343, 13.479], [6.241, 4.279, 12.671], [1.47, 10.294, 16.049], [1.696, 6.42, 18.014], [9.472, 6.005, 17.676], [1.011, 1.086, 17.706], [5.699, 0.653, 15.035], [0.324, 4.058, 17.279], [7.968, 9.976, 12.947], [10.185, 5.196, 16.775], [8.11, 2.925, 15.474], [10.389, 6.585, 19.974], [3.457, 10.382, 15.449], [7.363, 3.872, 13.315]]}, "structure_after_r2SCAN": {"cell_angstrom": [10.5, 10.5, 29.0], "elements": "O O O O O Si Si O Si Si Si Si O O O O O O Si O O O Si O Si Si O Si Si O O O O O O Si O O O O Si O O O O Si Si Si O O O Si Si Si O O O O O O O Si O O O Si O O Si Si O O Hf O O O Hf Hf O O O O Hf O O Hf O O Hf O Hf O O O Hf O O O O O Hf Hf O O O O O O O Hf O O O O O O O Hf Hf Hf Hf O O O O O Hf O O Hf Hf O O Hf Hf O O Hf Hf O Hf Hf O O In In O O In O O O In O O O O O B B B O O B", "tags": "00011101110100101100001110110011101000110001010010101100001001111000111112211211212111211122221112222112222221121112112221112222221211211211122111111111111111111111", "positions_angstrom": [[0.65, 7.372, 8.767], [7.923, 1.244, 8.995], [8.606, 9.774, 5.982], [9.661, 2.005, 14.6], [3.427, 9.404, 10.044], [7.344, 7.296, 10.06], [7.054, 9.508, 6.425], [4.975, 5.103, 10.464], [8.175, 2.83, 9.338], [4.111, 3.419, 17.033], [3.577, 5.791, 7.357], [8.403, 8.212, 15.795], [9.646, 9.429, 8.29], [1.666, 3.479, 5.43], [8.814, 8.005, 10.271], [0.365, 2.667, 7.528], [0.48, 2.521, 12.316], [4.737, 9.22, 12.337], [6.63, 6.561, 7.16], [2.725, 1.775, 7.052], [2.504, 6.864, 6.758], [7.392, 6.573, 8.605], [7.21, 0.126, 15.878], [2.031, 0.517, 11.61], [6.399, 4.705, 11.074], [6.426, 0.661, 8.733], [5.628, 0.287, 10.119], [9.998, 3.595, 11.585], [10.016, 9.482, 6.722], [9.395, 3.806, 5.658], [9.562, 3.021, 10.143], [7.316, 6.04, 11.075], [8.692, 3.832, 12.464], [0.58, 0.2, 6.539], [2.909, 3.446, 10.354], [1.262, 1.297, 7.542], [8.175, 3.65, 7.971], [7.003, 2.709, 5.731], [6.014, 8.217, 10.257], [2.71, 5.984, 11.34], [0.353, 3.848, 6.382], [1.536, 0.612, 8.97], [5.041, 6.431, 7.449], [1.098, 6.776, 13.271], [3.737, 4.37, 6.612], [0.372, 7.676, 14.366], [5.783, 1.675, 6.041], [3.136, 2.977, 6.046], [6.966, 3.438, 10.231], [4.432, 2.27, 5.313], [8.546, 9.826, 15.472], [7.929, 3.869, 6.384], [3.374, 4.968, 10.242], [1.99, 10.169, 10.226], [6.676, 9.743, 7.998], [6.801, 7.912, 6.255], [5.627, 1.62, 7.675], [6.175, 0.134, 5.599], [6.481, -0.138, 17.342], [0.434, 5.36, 6.998], [0.163, 8.031, 6.305], [10.163, 8.46, 9.478], [0.677, 9.212, 10.51], [8.849, 0.03, 12.35], [1.948, 1.241, 14.399], [0.928, 6.899, 7.211], [2.892, 5.455, 8.789], [7.207, 5.324, 6.273], [4.95, 9.391, 10.732], [1.584, 5.51, 12.388], [2.222, 4.273, 13.239], [10.803, 4.983, 11.524], [10.547, 1.845, 18.128], [2.16, -0.598, 21.329], [10.905, 7.508, 23.339], [10.959, 3.39, 19.444], [5.317, 8.764, 14.229], [3.908, 0.819, 21.813], [2.512, 8.342, 17.89], [10.868, 8.613, 19.228], [7.409, -0.551, 23.284], [6.813, 8.025, 15.615], [10.906, 6.068, 21.816], [10.989, 0.652, 19.742], [7.541, 3.295, 14.455], [9.282, 4.679, 19.235], [5.656, 7.182, 21.526], [3.973, -0.034, 19.487], [2.083, -0.594, 19.108], [1.133, 7.785, 15.835], [5.657, 8.655, 22.914], [9.168, 4.654, 21.33], [3.907, -0.55, 23.285], [9.154, 7.18, 21.528], [4.223, 1.459, 14.895], [0.616, 9.262, 13.95], [7.744, 1.679, 16.054], [7.403, 7.508, 23.342], [5.656, 1.933, 21.522], [7.408, 4.698, 23.285], [5.657, 3.405, 22.913], [2.109, 4.599, 19.225], [7.206, 8.749, 13.023], [10.91, 4.699, 23.289], [3.907, 4.7, 23.287], [3.908, 7.51, 23.34], [9.168, -0.598, 21.33], [2.159, 4.652, 21.33], [10.909, -0.552, 23.287], [0.566, 7.217, 17.778], [8.702, 3.026, 18.303], [9.157, 1.931, 21.527], [3.806, 5.714, 19.745], [9.071, 0.53, 17.927], [4.202, 7.383, 15.217], [2.156, 7.18, 21.529], [10.612, 4.973, 15.143], [3.806, 6.923, 17.043], [3.905, 6.07, 21.814], [7.404, 6.069, 21.816], [2.157, 8.655, 22.915], [4.746, 4.971, 17.223], [7.183, 0.66, 19.691], [9.159, 8.085, 17.281], [5.662, -0.594, 21.329], [10.909, 2.258, 23.337], [9.157, 8.654, 22.915], [7.405, 2.259, 23.338], [2.16, 1.931, 21.525], [2.159, 3.404, 22.914], [9.069, 9.545, 19.222], [3.909, 2.258, 23.339], [5.236, 2.247, 16.762], [5.674, 5.227, 19.155], [7.406, 0.821, 21.814], [7.465, 8.527, 19.572], [6.081, 3.371, 18.955], [9.16, 3.404, 22.914], [5.796, 9.41, 19.126], [7.554, 5.729, 19.629], [7.036, 1.9, 18.093], [10.908, 0.817, 21.813], [5.658, 4.655, 21.328], [3.178, 3.185, 18.35], [0.302, 0.531, 12.901], [1.104, 3.167, 14.673], [3.242, 3.174, 15.682], [9.303, 7.428, 14.681], [2.812, 2.452, 12.058], [5.197, 7.596, 18.333], [4.456, 1.965, 13.117], [6.369, 4.254, 12.648], [1.808, 9.918, 15.595], [2.102, 5.787, 17.562], [9.874, 5.429, 17.38], [1.494, 0.453, 17.402], [6.085, 0.196, 14.727], [0.455, 3.336, 16.764], [8.032, 9.625, 12.687], [10.454, 4.607, 16.404], [8.424, 2.364, 14.952], [10.916, 5.976, 19.638], [3.808, 9.968, 15.153], [7.539, 3.807, 13.181]]}, "run_times": ["melt and quench of 2 cells with the learned potential PET-MAD, 64 runs (164 atoms): 2,041 to 6,182 s each on 4 vCPUs (AMD EPYC, Intel Xeon).", "r²SCAN relaxation, 128 runs (164 atoms): 115 to 1,090 s each on 16 vCPUs (AMD EPYC, Intel Xeon).", "HSE06 single point, 4 runs (164 atoms): 442 to 849 s each on 16 vCPUs (AMD EPYC, Intel Xeon)."]}